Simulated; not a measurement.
{"formula": "BaIn2O4", "space_group": "Pnma", "property": "Seebeck coefficient against doping and temperature", "of": {"carriers": "holes"}, "method": {"name": "Boltzmann equation at a constant relaxation time, on r²SCAN's bands with spin–orbit coupling", "program": "The DFT code and BoltzTraP2 26.3.1", "known_error": "In our only tests with gaps over 1 eV in r²SCAN, on three oxides and TiCoSb, whose gaps reach 2.2 eV, it fell short of all 14 measured coefficients, typically by a third. Our checks add no k-points between the lines that a note describes, so a value can occasionally be off by several times what they show, above all where many bands cross near an edge, as in a supercell."}, "notes": ["Each mass is that of one parabolic band with as many holes and the same conductivity or Seebeck coefficient.", "The values without an axis are for grains of all orientations side by side.", "While one sign of carrier conducts, the coefficient depends on how the relaxation time changes with energy, and not on its length. The second set of values has scattering in proportion to the density of states, which in doped crystals missed measurements by more, nearly always falling short, and sometimes had the wrong sign.", "Doping only moves the Fermi level in the static crystal's bands, which is crude at 10²¹ per cm³. Phonon drag and polarons are left out, and whether the crystal can be so doped or so heated isn't calculated.", "The remaining notes are on the crystal's structure and ground state.", "The gap in r²SCAN is typically 20 to 30% too narrow, by our tests."], "caution": "Some of these results are doubtful; see the notes after them.", "structure": {"cell": {"a": 10.158, "b": 3.328, "c": 11.761}, "sites": [["Ba", "4c", 0.2451, 0.25, 0.1514], ["In", "4c", 0.0701, 0.25, 0.3906], ["In", "4c", 0.0793, 0.25, 0.8937], ["O", "4c", 0.0716, 0.25, 0.5744], ["O", "4c", 0.2934, 0.25, 0.8471], ["O", "4c", 0.3857, 0.25, 0.5153], ["O", "4c", 0.4786, 0.25, 0.2825]], "relaxed_in": "r²SCAN", "starting_structure": "a calculated one from the Alexandria database"}, "values": {"net_doping_per_cm3": [1e+18, 1e+19, 1e+20, 1e+21], "seebeck_coefficient_microvolt_per_K": {"300 K": [780, 582, 384, 188], "600 K": [841, 642, 444, 246], "900 K": [876, 678, 480, 282]}, "seebeck_coefficient_with_scattering_by_density_of_states_microvolt_per_K": {"300 K": [742, 544, 346, 156], "600 K": [818, 619, 421, 225], "900 K": [859, 660, 462, 264]}, "seebeck_coefficient_by_axis_microvolt_per_K": {"a": {"300 K": [818, 619, 421, 225], "600 K": [886, 688, 489, 292], "900 K": [913, 714, 516, 317]}, "b": {"300 K": [776, 578, 380, 187], "600 K": [841, 643, 444, 247], "900 K": [883, 684, 486, 289]}, "c": {"300 K": [773, 575, 376, 179], "600 K": [823, 625, 426, 227], "900 K": [null, null, null, null]}}, "conductivity_over_relaxation_time_1e18_per_ohm_m_s": {"300 K": [0.0057, 0.057, 0.56, 5.2], "600 K": [0.0036, 0.036, 0.36, 3.4], "900 K": [0.0026, 0.026, 0.26, 2.5]}, "conductivity_over_relaxation_time_by_axis_1e18_per_ohm_m_s": {"a": {"300 K": [0.0023, 0.023, 0.23, 2.3], "600 K": [0.002, 0.02, 0.2, 2.0], "900 K": [0.0018, 0.018, 0.18, 1.8]}, "b": {"300 K": [0.0056, 0.056, 0.55, 5.0], "600 K": [0.0035, 0.035, 0.35, 3.3], "900 K": [0.0026, 0.026, 0.26, 2.5]}, "c": {"300 K": [0.0092, 0.092, 0.91, 8.2], "600 K": [0.0053, 0.053, 0.52, 4.9], "900 K": [null, null, null, null]}}, "fermi_level_below_the_valence_band_top_eV": {"300 K": [-0.18, -0.12, -0.06, 0.0], "600 K": [-0.42, -0.3, -0.18, -0.05], "900 K": [-0.67, -0.49, -0.31, -0.13]}, "conductivity_mass_in_electron_masses": {"300 K": [4.9, 4.9, 5.0, 5.5], "600 K": [7.8, 7.8, 7.9, 8.3], "900 K": [11, 11, 11, 11]}, "seebeck_mass_in_electron_masses": {"300 K": [9.2, 9.2, 9.2, 8.7], "600 K": [7.4, 7.4, 7.3, 7.1], "900 K": [6.5, 6.5, 6.5, 6.3]}, "highest_power_factor_over_relaxation_time_1e10_W_per_m_K2_s": {"300 K": 18, "600 K": 21, "900 K": 20}, "doping_at_that_power_factor_per_cm3": {"300 K": 1e+21, "600 K": 1e+21, "900 K": 1e+21}, "seebeck_coefficient_at_that_power_factor_microvolt_per_K": {"300 K": 188, "600 K": 246, "900 K": 282}, "gap_of_these_bands_eV": 2.5}, "ground_state": {"method": "r²SCAN", "program": "dft", "energy_above_hull_meV_per_atom": 0, "magnetic_order": "none"}, "notes_on_the_results": {"notes": ["The bands have a gap of 2.50 eV, against a gap of 2.50 eV without spin–orbit coupling.", "Within 0.3 eV of their top, the valence bands have maxima at a point near k = (0.03, 0.44, 0) (one valley), at the zone-boundary point k = (0.5, 0.5, 0) (one valley, 0.01 eV lower), at the zone-boundary point k = (0.5, 0.5, 0) (one valley, shared by 2 bands, 0.03 eV lower), at a point near k = (0.11, 0.27, 0.5) (2 valleys, 0.03 eV lower) and further off at other points. Here k is in the reciprocal axes of the conventional cell. Valleys with a barrier of under 15 meV between them count as one. Where two bands cross, the interpolation can make the crossing look like a valley.", "The sums count the calculated bands' states within 1.2 eV of the band edges, with BoltzTraP2's limit on the Fermi function's argument (fd._FD_XMAX) set to 60. For the second set, our script finds the mean squared velocity at each energy in bins of 0.005 meV, on up to eight randomly shifted k-meshes.", "BoltzTraP2 interpolated the bands from 249 k-points that symmetry leaves distinct, and misses further points near the edges by about 3 meV. The crystal's lattice planes lie up to 11.8 Å apart, so each k-point near a band edge was put on a line of 12 across the zone, at right angles to those planes. As a check, the sums were repeated with lines of half as many, and with a Fourier series that is smoother from one line to the next, each time with other random shifts. That changes the given tables of Seebeck coefficients and conductivities by 5% or less, with a coefficient's size taken as at least 86 μV/K and at most 500. Any that it changes by over 5%, or doesn't give, is null, as is an axis's coefficient wherever its conductivity is. So is any mass or power factor that rests on one, or itself changes by over 10%, or whose best doping isn't settled.", "The highest power factor is sought among the dopings of 10¹⁷ to 10²¹ per cm³ that give the coefficient the carriers' own sign, and leave the Fermi level within 0.5 eV of the gap. At 300, 600 and 900 K it is still rising at one of those limits."]}, "run_times": {"this_property": ["r²SCAN+SOC single point with band energies, 3 runs (28 atoms, 24 k-points): from 41 s (bands at 14 k-points) to 98 s (bands at 90 k-points) on 16 vCPUs (Intel Xeon), summing to 3.4 min.", "r²SCAN+SOC single point with band energies (28 atoms, 24 k-points, bands at 163 k-points): 4.5 min on 16 vCPUs (Intel Xeon).", "BoltzTraP2, band interpolation and Boltzmann transport, 3 runs (28 atoms, 26 bands): from 15 s (249 irreducible k-points) to 17 s (152 irreducible k-points) on 4 vCPUs (AMD EPYC), summing to 47 s.", "BoltzTraP2, band interpolation and search for valleys (28 atoms, 26 bands, 92 irreducible k-points): 3 s on 4 vCPUs (Intel Xeon).", "Together these used 2.1 vCPU-hours."]}}